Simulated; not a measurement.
{"material": "amorphous SiO₂/largely crystalline HfO₂ with an oxide layer of 75% Zr and 25% Ce", "family": "dipole layers between amorphous silica and largely crystalline hafnia", "design": {"dopant": "Ce", "codopant": "Zr", "share": 75}, "added_cations_1e14_per_cm2": {"Ce": 1.81, "Zr": 5.44}, "method": "Learned potentials made this structure. NEP89 quenched the two films, and PET-MAD relaxed them, and then, with every mass set to 25 u, melted the middle of the stack at 5000 K, held it at 3200 K for 4.5 ps, cooled it to 1400 K in 9 ps and then to 100 K, and relaxed it. r²SCAN at 500 eV (PAW, Γ point, dipole correction) then relaxed it for up to 12 steps, towards 0.12 eV/Å. Atoms tagged 0 stayed where the potentials put them, and those tagged 2 moved as one body. The undoped stacks' and crystalline oxides' values were calculated beforehand in the DFT code, with the same PAW files. A threshold shift is the vacuum step of a blank, which is the same stack with a layer of HfO₂, less this stack's.", "check_against_measurements": "This method missed its check: for six elements, differences between mean shifts were 0.32 V off, where 0.25 was allowed and predicting no change gives 0.44. That supports a large change's direction, and not its size. The other quantities are unchecked. No measured shift was compared for Ce. No measured shift was compared for Zr.", "limits": "There is no silicon channel, gate metal or fixed charge, and the layer was put at the interface by hand. The potentials have no explicit long-range electrostatics. PET-MAD's energies favour large dipoles more than r²SCAN's do, so it probably exaggerates differences between layers. The slab's free faces can set its gap. The melt's height is fixed by an assumed volume for each oxide, which the added thickness mostly repeats.", "note": "This is one small glass. Its step scatters from glass to glass by 0.6 to 1.2 V, depending on the layer, so only the mean of many is a prediction. A state's shares are as the DFT code divides it among the atoms, and another division would give other shares.", "zero_of_the_shifts": "The blank only adds HfO₂ to HfO₂, which should shift nothing, yet its vacuum step lies 0.26 ± 0.05 V from that of the stack with no layer, for an unknown cause. So the zero of these shifts is unsure by about that much, and those from the blank were mostly more negative than the measured ones.", "threshold_shift_of_all_cells_V": {"mean": -0.289, "standard_error": 0.06, "cells": 124, "mean_from_the_stack_with_no_layer": -0.02}, "r2SCAN": {"vacuum_step_hafnia_less_silica_eV": -1.115, "slab_gap_eV": 0.882, "highest_filled_state_shares": {"O": 0.94, "Si": 0.0, "Hf": 0.04, "Zr": 0.01, "Ce": 0.0}, "lowest_empty_state_shares": {"O": 0.03, "Si": 0.0, "Hf": 0.0, "Zr": 0.0, "Ce": 0.97}, "threshold_shift_V": -0.236, "largest_force_left_eV_per_angstrom": 0.284, "dopants": {"Ce": {"effective_coordination_number": 3.71, "oxygen_bond_angstrom": 2.141, "share_of_its_oxygens_on_Si": 0.62, "share_of_its_oxygens_on_Hf": 0.12}, "Zr": {"effective_coordination_number": 4.71, "oxygen_bond_angstrom": 2.051, "share_of_its_oxygens_on_Si": 0.37, "share_of_its_oxygens_on_Hf": 0.59}}, "Si_O_Si_bridges": 39, "oxygens_on_one_Si": 18, "O_O_bonds": 0}, "structure_from_the_learned_potentials": {"cell_angstrom": [10.5, 10.5, 29.0], "elements": "O O O O Si O O Si O Si O Si O O O O O Si Si O O Si Si Si O Si O O O Si O O O Si Si O O O Si O Si O O Si O Si O O Si O O O O O Si O O O O O O Si O Si Si O O O Si O O Si O O Hf O O O O O Hf O Hf Hf O O O Hf Hf O Hf Hf O O Hf Hf O O O O O O O O O Hf O O Hf Hf O O O O O O O Hf O O O Hf Hf Hf O Hf Hf O O O Hf O O O Hf O O O Hf O Hf O Hf O O Zr O Zr Ce O Zr O O O Zr Zr O O Zr O O O Ce O O O O O", "tags": "111010101100111010101010011111110101000001110000000000011001110011110001112212122212112122222111111122121221212212112121112111222212211221112122111111111111111111111111", "positions_angstrom": [[3.197, 5.47, 11.762], [10.333, 3.99, 10.215], [8.637, 10.099, 15.069], [5.884, 2.443, 5.628], [0.655, 2.33, 13.319], [0.564, 1.267, 5.543], [6.675, 5.839, 13.957], [8.22, 1.629, 8.428], [8.855, 5.984, 9.41], [4.144, 5.145, 10.494], [4.979, 0.571, 7.394], [3.121, 4.092, 7.811], [7.45, 7.805, 12.565], [0.599, 8.949, 9.923], [5.847, 8.431, 14.671], [8.508, 2.124, 5.388], [7.874, 8.269, 9.933], [9.2, 8.319, 6.005], [1.457, 7.879, 9.092], [8.0, 7.351, 5.399], [5.564, 1.123, 9.846], [5.835, 0.018, 8.647], [8.014, 8.879, 11.478], [1.862, 1.843, 8.905], [3.276, 1.653, 5.759], [4.433, 7.708, 9.215], [8.553, 2.038, 9.952], [3.237, 4.942, 9.164], [9.528, 9.223, 12.025], [7.345, 3.483, 17.106], [10.098, 1.897, 12.087], [1.874, 1.227, 13.473], [7.012, 6.582, 7.676], [10.232, 5.629, 10.191], [3.934, 6.487, 6.298], [2.953, 8.105, 9.775], [9.583, 1.3, 7.625], [5.411, 6.386, 5.604], [4.66, 1.943, 6.578], [0.157, 7.94, 5.356], [6.974, 6.236, 6.075], [7.814, 2.638, 15.78], [3.114, 1.93, 9.916], [9.995, 2.46, 10.551], [1.915, 0.639, 7.814], [9.534, 1.0, 6.021], [1.792, 3.168, 7.943], [2.84, 7.321, 5.439], [8.152, 7.243, 8.637], [7.395, 0.229, 8.24], [2.162, 9.77, 5.553], [4.149, 7.168, 7.74], [7.429, 4.682, 5.757], [3.195, 5.057, 6.523], [1.643, 8.293, 5.936], [7.613, 3.03, 13.081], [5.029, 6.512, 10.156], [9.048, 9.944, 5.754], [7.467, 2.858, 7.67], [10.429, 6.061, 11.731], [4.974, 3.741, 10.615], [6.928, 7.432, 14.041], [4.41, 3.12, 7.667], [1.981, 0.748, 6.168], [4.567, 2.14, 10.645], [0.625, 1.534, 9.867], [5.376, 9.032, 9.09], [4.43, 1.759, 12.2], [7.337, 3.072, 6.062], [9.196, 7.953, 7.608], [1.437, 8.235, 7.533], [8.969, 8.772, 15.902], [0.237, 2.936, 20.012], [7.564, 0.433, 19.779], [2.078, 0.39, 23.216], [0.325, 6.788, 23.64], [5.049, 6.234, 16.809], [2.081, 9.636, 21.632], [5.693, 8.411, 17.843], [5.579, 9.644, 21.628], [9.077, 0.391, 23.214], [5.578, 7.117, 21.829], [9.039, 9.55, 19.328], [5.578, 0.394, 23.213], [9.287, 6.322, 17.664], [2.264, 6.331, 17.292], [5.578, 1.867, 21.823], [4.162, 1.873, 17.973], [7.329, 8.23, 22.112], [7.329, 4.348, 23.585], [5.578, 5.643, 23.217], [0.33, 2.976, 22.114], [3.829, 4.347, 23.589], [0.686, 5.417, 19.399], [9.454, 6.142, 19.67], [1.892, 3.818, 19.115], [7.282, 3.132, 20.108], [5.61, 0.743, 14.467], [8.691, 3.335, 18.001], [2.132, 1.762, 18.592], [0.328, 4.346, 23.585], [9.079, 7.112, 21.819], [3.533, 8.741, 16.209], [7.331, 6.79, 23.639], [3.285, 3.757, 17.457], [7.329, 2.98, 22.111], [2.078, 7.109, 21.826], [1.948, 9.188, 18.289], [3.827, 8.228, 22.116], [2.055, 0.072, 19.716], [7.328, 9.598, 23.587], [0.327, 9.596, 23.583], [0.082, 0.28, 19.953], [2.078, 1.859, 21.824], [5.711, 0.452, 17.656], [4.014, 8.538, 19.943], [3.826, 6.789, 23.644], [5.605, 4.488, 19.593], [9.079, 1.862, 21.824], [3.896, 3.253, 19.899], [9.297, 0.843, 17.914], [3.595, 5.082, 16.03], [3.828, 2.98, 22.114], [7.089, 6.84, 17.391], [4.239, 5.883, 19.354], [8.927, 2.014, 19.567], [2.078, 5.64, 23.217], [5.578, 4.395, 21.63], [3.827, 1.539, 23.64], [3.829, 9.598, 23.589], [3.874, 1.812, 14.111], [7.327, 1.541, 23.638], [9.076, 9.64, 21.629], [9.785, 5.204, 14.888], [5.786, 9.806, 19.473], [9.079, 4.389, 21.628], [0.328, 1.537, 23.643], [10.263, 7.965, 19.879], [0.391, 5.741, 16.482], [1.693, 7.966, 12.887], [9.078, 5.642, 23.211], [8.368, 8.749, 17.441], [0.329, 8.226, 22.111], [2.08, 4.388, 21.633], [4.111, 0.584, 19.578], [1.672, 9.472, 16.366], [4.112, 3.623, 14.744], [1.585, 5.768, 12.881], [7.718, 1.024, 13.511], [0.655, 3.834, 17.119], [8.011, 4.439, 14.45], [0.048, 8.265, 15.944], [7.267, 10.296, 11.779], [5.908, 3.241, 17.844], [3.768, 7.444, 18.226], [10.057, 2.125, 16.545], [7.392, 8.402, 19.986], [7.29, 4.962, 16.418], [5.194, 9.875, 16.0], [3.664, 0.945, 16.116], [1.265, 3.76, 13.0], [8.074, 7.49, 15.311], [1.067, 9.538, 11.871], [0.916, 0.711, 16.216], [0.914, 6.36, 9.322], [10.05, 2.292, 14.512], [1.982, 5.73, 14.902], [7.182, 5.791, 19.088]]}, "structure_after_r2SCAN": {"cell_angstrom": [10.5, 10.5, 29.0], "elements": "O O O O Si O O Si O Si O Si O O O O O Si Si O O Si Si Si O Si O O O Si O O O Si Si O O O Si O Si O O Si O Si O O Si O O O O O Si O O O O O O Si O Si Si O O O Si O O Si O O Hf O O O O O Hf O Hf Hf O O O Hf Hf O Hf Hf O O Hf Hf O O O O O O O O O Hf O O Hf Hf O O O O O O O Hf O O O Hf Hf Hf O Hf Hf O O O Hf O O O Hf O O O Hf O Hf O Hf O O Zr O Zr Ce O Zr O O O Zr Zr O O Zr O O O Ce O O O O O", "tags": "111010101100111010101010011111110101000001110000000000011001110011110001112212122212112122222111111122121221212212112121112111222212211221112122111111111111111111111111", "positions_angstrom": [[3.152, 5.497, 11.767], [10.293, 4.024, 10.281], [8.347, 9.577, 14.861], [5.884, 2.443, 5.628], [0.542, 2.22, 13.211], [0.564, 1.267, 5.543], [6.465, 5.398, 13.574], [8.22, 1.629, 8.428], [8.851, 5.997, 9.417], [4.126, 5.14, 10.512], [4.979, 0.571, 7.394], [3.121, 4.092, 7.811], [7.424, 7.455, 12.409], [0.578, 8.84, 10.047], [5.527, 7.971, 14.281], [8.508, 2.124, 5.388], [7.765, 8.243, 9.86], [9.2, 8.319, 6.005], [1.452, 7.862, 9.093], [8.0, 7.351, 5.399], [5.592, 1.165, 9.805], [5.835, 0.018, 8.647], [7.724, 8.701, 11.424], [1.862, 1.843, 8.905], [3.276, 1.653, 5.759], [4.422, 7.703, 9.217], [8.518, 2.064, 9.936], [3.236, 4.929, 9.174], [9.134, 9.358, 11.971], [7.013, 2.927, 16.781], [10.008, 1.815, 11.999], [1.725, 1.065, 13.233], [7.012, 6.582, 7.676], [10.236, 5.654, 10.161], [3.934, 6.487, 6.298], [2.936, 8.077, 9.772], [9.583, 1.3, 7.625], [5.411, 6.386, 5.604], [4.66, 1.943, 6.578], [0.157, 7.94, 5.356], [6.974, 6.236, 6.075], [7.492, 2.123, 15.439], [3.11, 1.923, 9.906], [9.96, 2.47, 10.519], [1.915, 0.639, 7.814], [9.534, 1.0, 6.021], [1.792, 3.168, 7.943], [2.84, 7.321, 5.439], [8.152, 7.243, 8.637], [7.395, 0.229, 8.24], [2.162, 9.77, 5.553], [4.149, 7.168, 7.74], [7.429, 4.682, 5.757], [3.195, 5.057, 6.523], [1.643, 8.293, 5.936], [7.488, 2.619, 12.846], [5.013, 6.507, 10.171], [9.048, 9.944, 5.754], [7.467, 2.858, 7.67], [10.466, 6.214, 11.669], [4.929, 3.727, 10.682], [6.673, 6.985, 13.763], [4.41, 3.12, 7.667], [1.981, 0.748, 6.168], [4.565, 2.118, 10.625], [0.597, 1.575, 9.824], [5.338, 9.042, 9.08], [4.428, 1.581, 12.126], [7.337, 3.072, 6.062], [9.196, 7.953, 7.608], [1.437, 8.235, 7.533], [8.615, 8.245, 15.705], [-0.164, 2.336, 19.702], [7.192, -0.136, 19.462], [1.657, -0.179, 22.902], [-0.095, 6.219, 23.326], [4.758, 5.714, 16.538], [1.661, 9.067, 21.317], [5.326, 7.909, 17.579], [5.158, 9.075, 21.314], [8.656, -0.178, 22.9], [5.158, 6.548, 21.515], [8.702, 8.977, 19.069], [5.157, -0.176, 22.898], [8.861, 5.8, 17.448], [1.916, 5.75, 17.175], [5.157, 1.298, 21.508], [3.762, 1.312, 17.666], [6.909, 7.661, 21.798], [6.908, 3.779, 23.271], [5.157, 5.074, 22.902], [-0.091, 2.407, 21.8], [3.409, 3.778, 23.274], [0.225, 4.819, 19.087], [9.006, 5.544, 19.444], [1.474, 3.234, 18.829], [6.869, 2.554, 19.791], [5.393, 0.293, 14.321], [8.345, 2.768, 17.694], [1.681, 1.151, 18.182], [-0.092, 3.777, 23.271], [8.658, 6.543, 21.505], [3.285, 8.123, 15.913], [6.911, 6.221, 23.324], [2.939, 3.2, 17.214], [6.908, 2.411, 21.797], [1.658, 6.54, 21.511], [1.595, 8.618, 17.8], [3.406, 7.659, 21.801], [1.696, -0.615, 19.316], [6.908, 9.029, 23.272], [-0.094, 9.027, 23.268], [-0.251, -0.35, 19.668], [1.658, 1.29, 21.51], [5.356, -0.063, 17.381], [3.49, 8.058, 19.648], [3.406, 6.22, 23.33], [5.2, 3.917, 19.278], [8.659, 1.293, 21.51], [3.484, 2.68, 19.59], [9.005, 0.282, 17.632], [3.284, 4.594, 15.882], [3.407, 2.41, 21.799], [6.722, 6.311, 17.188], [3.949, 5.4, 19.042], [8.522, 1.46, 19.255], [1.657, 5.07, 22.903], [5.157, 3.826, 21.316], [3.407, 0.97, 23.326], [3.409, 9.028, 23.275], [3.701, 1.408, 13.95], [6.907, 0.972, 23.323], [8.655, 9.071, 21.314], [9.517, 4.844, 14.71], [5.432, 9.304, 19.177], [8.659, 3.82, 21.313], [-0.092, 0.968, 23.329], [9.883, 7.371, 19.605], [0.025, 5.286, 16.383], [1.392, 8.121, 13.435], [8.657, 5.073, 22.897], [7.982, 8.234, 17.217], [-0.091, 7.656, 21.797], [1.66, 3.819, 21.318], [3.707, 0.042, 19.259], [1.372, 8.75, 15.766], [3.88, 3.197, 14.588], [1.501, 5.63, 12.85], [7.398, 0.638, 13.398], [0.356, 3.32, 16.893], [7.782, 4.035, 14.226], [-0.354, 7.626, 15.776], [6.718, 9.909, 11.736], [5.557, 2.693, 17.495], [3.371, 6.977, 17.954], [9.964, 1.511, 16.369], [6.992, 7.825, 19.68], [6.973, 4.438, 16.143], [4.888, 9.313, 15.739], [3.334, 0.379, 15.8], [1.159, 3.654, 12.858], [7.678, 6.992, 15.126], [0.705, 9.461, 12.042], [0.561, -0.017, 15.683], [0.914, 6.328, 9.251], [10.003, 2.11, 14.435], [1.735, 5.446, 14.805], [6.818, 5.198, 18.852]]}, "run_times": ["melt and quench of 2 cells with the learned potential PET-MAD, 64 runs (168 atoms): 2,177 to 7,781 s each on 4 vCPUs (AMD EPYC, Intel Xeon).", "r²SCAN relaxation, 128 runs (168 atoms): 385 to 3,536 s each on 16 vCPUs (AMD EPYC, Intel Xeon).", "HSE06 single point, 4 runs (168 atoms): 550 to 2,776 s each on 16 vCPUs (AMD EPYC, Intel Xeon)."]}